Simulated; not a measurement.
{"formula": "La4Ge3", "space_group": "I-43d", "property": "Bader charges", "method": {"name": "r²SCAN, with Bader's analysis of the density", "program": "our DFT code", "known_error": "In our tests on over 100 crystals, our DFT code's and VASP's mean charges of an element differed by 0.01 e in the median, and by about 0.3 e at most, in perchlorates, where our DFT code's match a calculation with all the electrons."}, "notes": ["A Bader charge is not an oxidation state: in a salt it's usually smaller, and in an alloy it also counts how the atoms share the space.", "Our own script averages the atoms' charges, and gives any maximum of the density on a bond between two like atoms of a non-metal or metalloid to those atoms.", "Electrons between the atoms, as in an electride, count as an atom's unless the density has a maximum there."], "caution": "The crystal's structure or ground state is in some doubt; see the notes after the results.", "values": {"mean_charges_e": {"La": 1.4, "Ge": -1.87}, "mean_basin_volumes_Å3": {"La": 25.0, "Ge": 35.8}}, "structure": {"cell": {"a": 9.397}, "sites": [["La", "16c", 0.0656, 0.0656, 0.0656], ["Ge", "12a", 0.375, 0, 0.25]], "relaxed_in": "r²SCAN", "starting_structure": "a calculated one from the Open Quantum Materials Database"}, "ground_state": {"method": "r²SCAN", "program": "our DFT code", "energy_above_hull_meV_per_atom": 0, "magnetic_order": "none"}, "notes_on_the_results": {"notes": ["The remaining notes are on the crystal's structure and ground state.", "The ground state's bands, in r²SCAN, touch or overlap only slightly, and that functional can close a real gap."]}, "run_times": {"this_property": ["Our DFT code, r²SCAN single point with Bader charges (14 atoms, 6×6×6 k-mesh): 36 s on 4 vCPUs (AMD EPYC)."]}}